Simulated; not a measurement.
{"formula": "C5H5AuClNO", "space_group": "P-1", "property": "electric field gradients and quadrupole couplings", "method": {"name": "r²SCAN+rVV10", "program": "dft", "known_error": "These runs use's own PAW data, which differ from the ground state's."}, "notes": ["The gradients are for atoms at rest. Vzz is the tensor's principal value of largest size. A coupling is the size of eQVzz/h, for the isotope's tabulated quadrupole moment Q (Stone, IAEA, INDC(NDS)-0833, 2021). A site's number counts its element's sites in the structure's order.", "Spin–orbit coupling is left out, which can move the gradients at and beside Au. In our tests it moved some heavy elements' by next to nothing, and Bi's in Bi₂Se₃ by over half.", "Our tests had no ²H, and no ¹⁴N in a molecule. Where water or a CH₃, NH₃ or NH₄ group turns, a measured coupling is an average, and can be far smaller.", "The remaining notes are on the crystal's structure and ground state.", "In a crystal of molecules, the gap in r²SCAN+rVV10 was typically 35 to 45% narrower than by G₀W₀ in our tests."], "caution": "Some of these results are doubtful; see the notes after them.", "values": {"sites": {"N1": {"Vzz_1e21_V_per_m2": -4.16, "asymmetry": 0.45, "isotope": "14N", "quadrupole_coupling_size_MHz": 2.05, "highest_NQR_line_MHz": 1.77}, "N2": {"Vzz_1e21_V_per_m2": -3.64, "asymmetry": 0.44, "isotope": "14N", "quadrupole_coupling_size_MHz": 1.8, "highest_NQR_line_MHz": 1.54}, "H1": {"Vzz_1e21_V_per_m2": 2.81, "asymmetry": 0.05, "isotope": "2H", "quadrupole_coupling_size_MHz": 0.194, "highest_NQR_line_MHz": 0.148}, "H2": {"Vzz_1e21_V_per_m2": 3.38, "asymmetry": 0.15, "isotope": "2H", "quadrupole_coupling_size_MHz": 0.234, "highest_NQR_line_MHz": 0.184}, "H3": {"Vzz_1e21_V_per_m2": 2.99, "asymmetry": 0.16, "isotope": "2H", "quadrupole_coupling_size_MHz": 0.207, "highest_NQR_line_MHz": 0.163}, "H4": {"Vzz_1e21_V_per_m2": 2.81, "asymmetry": 0.07, "isotope": "2H", "quadrupole_coupling_size_MHz": 0.194, "highest_NQR_line_MHz": 0.149}, "H5": {"Vzz_1e21_V_per_m2": 2.68, "asymmetry": 0.11, "isotope": "2H", "quadrupole_coupling_size_MHz": 0.185, "highest_NQR_line_MHz": 0.144}, "H6": {"Vzz_1e21_V_per_m2": 3.05, "asymmetry": 0.15, "isotope": "2H", "quadrupole_coupling_size_MHz": 0.211, "highest_NQR_line_MHz": 0.166}, "H7": {"Vzz_1e21_V_per_m2": 3.28, "asymmetry": 0.15, "isotope": "2H", "quadrupole_coupling_size_MHz": 0.227, "highest_NQR_line_MHz": 0.179}, "H8": {"Vzz_1e21_V_per_m2": 2.78, "asymmetry": 0.04, "isotope": "2H", "quadrupole_coupling_size_MHz": 0.192, "highest_NQR_line_MHz": 0.146}, "H9": {"Vzz_1e21_V_per_m2": 2.79, "asymmetry": 0.11, "isotope": "2H", "quadrupole_coupling_size_MHz": 0.193, "highest_NQR_line_MHz": 0.15}, "H10": {"Vzz_1e21_V_per_m2": 2.9, "asymmetry": 0.06, "isotope": "2H", "quadrupole_coupling_size_MHz": 0.201, "highest_NQR_line_MHz": 0.153}, "Au1": {"Vzz_1e21_V_per_m2": -57.3, "asymmetry": 0.15, "Vzz_axis": "towards a neighbouring C", "isotope": "197Au", "quadrupole_coupling_size_MHz": 758, "highest_NQR_line_MHz": 381}, "Au2": {"Vzz_1e21_V_per_m2": -56.5, "asymmetry": 0.1, "Vzz_axis": "towards a neighbouring C", "isotope": "197Au", "quadrupole_coupling_size_MHz": 747, "highest_NQR_line_MHz": 374}, "C1": {"Vzz_1e21_V_per_m2": 5.58, "asymmetry": 0.55}, "C2": {"Vzz_1e21_V_per_m2": 3.04, "asymmetry": 0.14}, "C3": {"Vzz_1e21_V_per_m2": 5.5, "asymmetry": 0.53}, "C4": {"Vzz_1e21_V_per_m2": 3.65, "asymmetry": 0.74}, "C5": {"Vzz_1e21_V_per_m2": 3.5, "asymmetry": 0.82}, "C6": {"Vzz_1e21_V_per_m2": 1.99, "asymmetry": 0.33}, "C7": {"Vzz_1e21_V_per_m2": -4.04, "asymmetry": 0.29}, "C8": {"Vzz_1e21_V_per_m2": 3.45, "asymmetry": 0.21}, "C9": {"Vzz_1e21_V_per_m2": -3.83, "asymmetry": 0.29}, "C10": {"Vzz_1e21_V_per_m2": 2.09, "asymmetry": 0.28}, "O1": {"Vzz_1e21_V_per_m2": 13.1, "asymmetry": 0.09, "isotope": "17O", "quadrupole_coupling_size_MHz": 8.09, "highest_NQR_line_MHz": 2.42}, "O2": {"Vzz_1e21_V_per_m2": 13.1, "asymmetry": 0.03, "isotope": "17O", "quadrupole_coupling_size_MHz": 8.12, "highest_NQR_line_MHz": 2.43}, "Cl1": {"Vzz_1e21_V_per_m2": 13.2, "asymmetry": 0.1, "isotope": "35Cl", "quadrupole_coupling_size_MHz": 26.2, "highest_NQR_line_MHz": 13.1}, "Cl2": {"Vzz_1e21_V_per_m2": 12.9, "asymmetry": 0.02, "isotope": "35Cl", "quadrupole_coupling_size_MHz": 25.5, "highest_NQR_line_MHz": 12.8}}}, "structure": {"cell": {"a": 8.597, "b": 9.28, "c": 9.455, "alpha": 81.38, "beta": 67.77, "gamma": 82.08}, "sites": [["N", "2i", 0.0431, 0.2351, 0.1808], ["N", "2i", 0.2809, 0.9175, 0.2053], ["H", "2i", 0.0058, 0.5857, 0.1807], ["H", "2i", 0.091, 0.3077, 0.2199], ["H", "2i", 0.1232, 0.1861, 0.087], ["H", "2i", 0.2196, 0.4478, 0.9308], ["H", "2i", 0.24, 0.4467, 0.443], ["H", "2i", 0.2615, 0.9943, 0.2781], ["H", "2i", 0.3973, 0.9091, 0.1215], ["H", "2i", 0.4466, 0.8272, 0.493], ["H", "2i", 0.5036, 0.5971, 0.8253], ["H", "2i", 0.5136, 0.6101, 0.3105], ["Au", "2i", 0.05, 0.1705, 0.599], ["Au", "2i", 0.2003, 0.9621, 0.7994], ["C", "2i", 0.1115, 0.8019, 0.745], ["C", "2i", 0.1324, 0.609, 0.1065], ["C", "2i", 0.1699, 0.8249, 0.2278], ["C", "2i", 0.2133, 0.7219, 0.6195], ["C", "2i", 0.2165, 0.7179, 0.1215], ["C", "2i", 0.2423, 0.5386, 0.9776], ["C", "2i", 0.2678, 0.5456, 0.4725], ["C", "2i", 0.3683, 0.741, 0.5058], ["C", "2i", 0.3866, 0.6091, 0.9219], ["C", "2i", 0.4025, 0.6279, 0.4111], ["O", "2i", 0.1517, 0.5998, 0.5989], ["O", "2i", 0.3744, 0.7166, 0.0074], ["Cl", "2i", 0.2998, 0.1784, 0.3853], ["Cl", "2i", 0.3137, 0.1453, 0.8625]], "relaxed_in": "r²SCAN+rVV10", "starting_structure": "a measured one from the Crystallography Open Database"}, "ground_state": {"method": "r²SCAN+rVV10", "program": "dft", "energy_above_hull_meV_per_atom": 332, "magnetic_order": "none"}, "notes_on_the_results": {"notes": ["By Löwdin's projections in the DFT code, Au1's d orbitals hold 9.58 electrons, and dxy + dx²−y² − (dxz + dyz)/2 − dz² is +0.34, with z along the axis of Vzz; Au2's d orbitals hold 9.57 electrons, and dxy + dx²−y² − (dxz + dyz)/2 − dz² is +0.34, with z along the axis of Vzz. These counts move charge from anions to cations, so they compare only between sites with like neighbours, and to about 0.03 electron. A positive imbalance makes Vzz more positive, but uneven p orbitals, which aren't counted, often outweigh it.", "The gradient at Au1 and Au2 is less sure than the known error says. Those of linear gold(I) were 11 to 38% too small, and those of square-planar gold(III) up to 1.9 mm/s off, most of all where the measured one is near zero.", "Where the asymmetry is near 1, Vzz's sign and axis say little."]}, "run_times": {"this_property": ["r²SCAN+rVV10 single point with electric field gradients (56 atoms, 64 k-points): 3.5 min on 4 vCPUs (Intel Xeon).", "r²SCAN+rVV10 single point (56 atoms, 64 k-points): 81 s on 16 vCPUs (Intel Xeon).", "Together these used 35 vCPU-minutes."]}}